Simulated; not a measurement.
{"defect": "As in place of Ga (an antisite)", "passivant": "H", "place": "0.6 Å into the In₀.₅Ga₀.₅As from interface 1, the upper cation-terminated (001) face of In₀.₅Ga₀.₅As under Al₂O₃", "stack": "Al₂O₃ on cation-terminated In₀.₅Ga₀.₅As(001)", "series": ["H beside As on the Ga site of In₀.₅Ga₀.₅As in a stack of Al₂O₃ on cation-terminated In₀.₅Ga₀.₅As(001), by its depth at interface 1, the upper cation-terminated (001) face of In₀.₅Ga₀.₅As under Al₂O₃"], "model": "The clean cell has 262 atoms and is 11.8 × 11.7 Å in the plane. It repeats 19 Å of In₀.₅Ga₀.₅As and 13 Å of amorphous Al₂O₃, with no vacuum. The cell is a periodic stack of 19 Å of In₀.₅Ga₀.₅As(001), at its own r²SCAN lattice in the plane, and 13 Å of amorphous Al₂O₃, of about 3.2 g/cm³. The alloy is ordered, with In and Ga in alternate planes that are normal to the interface. The channel's two faces have 19 In–O, 14 Ga–O and 2 Ga–H bonds. The film has just enough oxygen to close every shell. The learned potentials NEP89 and PET-MAD melted the film and cooled it over about 140 ps, with restraints that kept the faces' chosen bonds, the layers and a small dipole, and kept it from crystallising. It was chosen from several such quenches for a clean gap and a weak field in the channel, in r²SCAN. r²SCAN made and undid 12 defects in it, to let it settle, and relaxed its atoms and its period. A real interface has many local structures, and this is only one model. The disorder of so small a cell leaves a built-in field of about 0.5 V/nm in the film, in HSE06, which shifts its levels with depth.", "method": "Plane-wave PAW DFT in our DFT code, with waves that fade out about a cutoff of 510 eV and end at 561, the one k-point (¼, ¼, ¼) and 0.01 eV of Gaussian smearing. The meta-GGA r²SCAN and the screened hybrid HSE06 each relaxed all the atoms, at a fixed lattice. The learned potential PET-MAD, which knows no charge, relaxed 48 starts of the bare defect and 138 with the passivant, and proposed their forms. Rough neutral single points, and then the relaxed states' orbitals, suggested which charges could be stable with the Fermi level between about -1.6 and 2.5 eV on HSE06's scale below. No charge past ±4 was tried, nor past ±2 in a cell that differs from the clean one only by an O atom or an added H. r²SCAN relaxed the likeliest forms, and any that were built by rule, with the charge +2, +1, 0, −1 or −2 when bare and +3, +2, +1, 0 or −1 with the passivant. In each charge that the bare defect or the passivated one held, it also relaxed any new form among the lowest two that another learned potential found from those forms and 32 or more distortions. For the bare and the passivated defect that search had two rounds, whose starts and forms are counted together, repeats included. The second had more and other distortions, and handed up to twice as many forms to r²SCAN. In the end each charge's Gaussian was moved across the layers from the defect's centre, by its fitted dipole over that charge and by 4 Å at most. The dipole was fitted again there, and that correction is the one used unless it gave a lower energy. The forms were then ranked again. HSE06 relaxed the lowest of them, and further starts. Each charge's lowest state was then solved again with a free spin and a search for lower electronic states. A charge counts only if it stays at the defect, and its periodic images are removed by this study's own solution of Komsa and Pasquarello's model for layered dielectrics. The single points are only of the charges that HSE06 holds. So small a cell can't show a shallow level. A layer's band edges are calculated apart, in the same functional on a k-mesh, and lined up by the potential at its inner atoms. They are the bulk material's, and lack a thin layer's confinement, though a monolayer's are those of the lone sheet. A crystal's have r²SCAN's shift from spin–orbit coupling, which nothing else has, and a glass's lie in the tails of its bands. No energy has vibrations or temperature.", "known_errors": "Against 10 measured activation energies of H₂'s reaction with dangling bonds and of the H's loss, with zero-point terms, HSE06 was 0.35 eV off on average (16% of their size). That missed our marks, but beat predicting no change between like cases. The others' mean misses were: HISS 0.36 eV (17%), r²SCAN 0.39 eV (18%). At the Si and Ge of a channel, its barriers counted from H₂ in the gas were on average 0.33 eV too low (21%), and its energies to free an H atom 0.48 eV too high (18%). Some of the measured barriers count from H₂ dissolved in the oxide, which could move that first error by 0.1 eV (6%) either way. Those are all in Si, SiGe, SiC or SiO₂, and no other material's, passivant's or step's energy was checked. r²SCAN's anharmonic X–H stretches were on average 2.6% from 12 measured ones, some of them on free surfaces. That failed our check, as it did no better between like cases than predicting no change. Against 10 measured levels of dangling bonds at Si and SiC under SiO₂, HSE06 was 0.58 eV off on average (28% of the gap). That failed our check, as it did no better between like cases than predicting no change. On Si its +1/0 levels were on average 0.31 eV too low (28%), and its 0/−1 levels 0.13 eV too high (12%). On SiC those of a C adatom over a second-layer C, which may not be the measured centre, were 2.01 eV too high (62%). Against 46 measured levels of main-group defects in bulk crystals, placed in the middle of such stacks' channels, HSE06 gave a value for 43, and was 0.13 eV off on average (7% of the gap). That missed our marks, but beat predicting no change between like cases. Against 24 measured levels of transition metals placed likewise, HSE06 was 0.18 eV off on average (13% of the gap). That passed our check. Against 9 measured levels in insulators, which are less surely assigned, HSE06 gave a value for 7, and was 0.54 eV off on average (8% of the insulator's calculated gap), mostly too low. That missed our marks, but beat predicting no change between like cases. Against 36 measured valence offsets at insulators, HSE06 was 0.73 eV off on average (36% of their size), mostly too low. That missed our marks, but beat predicting no change between like cases. HSE06's isotropic hyperfine couplings were a median of 22% from 9 measured ones. That missed our marks, but beat predicting no change between like cases. This stack's HSE06 barrier for holes from In₀.₅Ga₀.₅As into amorphous Al₂O₃, as a mean over its interfaces, is 0.50 eV (19%) under one laboratory's measurement. This stack's HSE06 barrier for electrons from the valence edge of In₀.₅Ga₀.₅As into amorphous Al₂O₃, as a mean over its interfaces, is 0.08 eV (2%) under the median of 2 laboratories' measurements. A 4×4 k-mesh moved r²SCAN's formation energies of seven defects by up to 0.03 eV (about 1%) in a stack on Si that is 12 Å wide, and a Si vacancy's by 0.18 eV (about 5%) in one of 11 Å. The search for forms had one round unless the method says two, and it can miss a lower one, above all in a glass. After one round, a harder search put some charge over 0.1 eV lower in r²SCAN in 18 of 70 random defects, by 0.55 eV on average (19% of those formation energies) and up to 1.3. After two, a third round did so in 8 of 50 others, by 0.47 eV on average (23% of those formation energies) and up to 1.0. A state with fewer than two unpaired electrons had our DFT code's light search for lower electronic states, and its standard one lowered none of 180 such states. In 139 defects, VASP's r²SCAN levels on the same structures differed by 0.02 eV on average (0.8% of the first layer's HSE06 gap). In 73 cases drawn at random, a wider search from another seed found a passivated form over 0.1 eV lower in r²SCAN for 21, by up to 3.44 eV (74% of its binding energy). In 69 cases, VASP's r²SCAN binding energy on the same structures differed by 0.03 eV on average (0.5%).", "notes": ["In HSE06's charge +3, +2, +1 and 0 the passivant isn't bonded to As263, as it is in the rest. A level between the two sorts moves the passivant, which may have a barrier.", "The lone interstitial: In HSE06's charge +1 it brings the new bond As58–H263.", "At a level outside the gap of In₀.₅Ga₀.₅As, one of the two charges would in time give its carrier to those bands. It stays at the defect here, since this thin cell's gap is wider or its own atoms hold it.", "With the passivant: In charge +1, 0 and −1 the atoms ended in different forms in HSE06 and r²SCAN, so part of their difference is one of structure.", "With the passivant: In HSE06's charge +1 the stack has rebonded well beyond the defect, and an atom over 5 Å away has moved by over 1 Å. Its energy and levels include that rearrangement.", "Bare: In a separate study of the same states, a cell of twice the area moved HSE06's level 0/−1 by -0.12 eV (23% of the gap). So the levels aren't converged to better than that."], "conventions": "Edges, levels and orbitals count from each functional's own valence edge of In₀.₅Ga₀.₅As, where that layer comes nearest to the bare defect, though a lone interstitial inside that layer counts from the edge at its own place. A built-in field makes that edge vary with depth, which moves any energy that changes the charge. A binding energy is what it takes to remove the passivant, and a reaction energy is negative where passivation gives energy off. An energy at an edge or at mid-gap has the Fermi level there in In₀.₅Ga₀.₅As, and each defect in its lowest held charge. Atoms keep their numbers in the clean stack, added ones follow those, and z runs across the layers. Each near atom is at its periodic image nearest the defect, so a bond may cross the cell's edge. An IAO charge is an atom's charge in our DFT code's intrinsic atomic orbitals.", "band_edges_eV": {"HSE06": {"In₀.₅Ga₀.₅As": {"valence": 0.0, "conduction": 0.52}, "amorphous Al₂O₃": {"valence": -2.36, "conduction": 3.07}}, "HISS": {"In₀.₅Ga₀.₅As": {"valence": 0.0, "conduction": 0.84}, "amorphous Al₂O₃": {"valence": -2.87, "conduction": 3.64}}, "TASK": {"In₀.₅Ga₀.₅As": {"valence": 0.0, "conduction": 0.83}, "amorphous Al₂O₃": {"valence": -1.9, "conduction": 4.22}}, "r²SCAN": {"In₀.₅Ga₀.₅As": {"valence": 0.0, "conduction": 0.19}, "amorphous Al₂O₃": {"valence": -1.74, "conduction": 2.63}}, "G₀W₀ from HSE06, in the bulk crystal, on HSE06's scale, with no like correction to the defect's levels": {"known_error": "G₀W₀'s edges aren't shown to be better than the hybrids'.", "In₀.₅Ga₀.₅As": {"valence": -0.53, "conduction": 0.14}}}, "binding_energy_eV": {"against a free H atom": {"with both in charge +2": {"HSE06": 1.62, "HISS": 1.51, "r²SCAN": 1.7}, "with both in charge +1": {"HSE06": 2.69, "HISS": 2.76, "r²SCAN": 2.68}, "with both in charge 0": {"HSE06": 2.0, "HISS": 2.04, "r²SCAN": 1.96}, "with both in charge −1": {"HSE06": 2.56, "HISS": 2.59, "r²SCAN": 2.62}, "at the valence edge": {"HSE06": 2.18, "HISS": 2.07, "r²SCAN": 2.47}, "at mid-gap": {"HSE06": 2.44, "HISS": 2.46, "r²SCAN": 2.52}, "at the conduction edge": {"HSE06": 2.38, "HISS": 2.31, "r²SCAN": 2.43}}, "against interstitial H, as found at one place 7.3 Å into the In₀.₅Ga₀.₅As": {"at the valence edge, where HSE06 gives that the charge +1": {"HSE06": 0.57, "r²SCAN": 0.98}, "at mid-gap, where HSE06 gives that the charge +1": {"HSE06": 1.09}}}, "reaction_energy_at_mid-gap_eV": {"exchanging atoms with H₂ molecules": {"HSE06": -0.17, "HISS": -0.2, "r²SCAN": -0.19}}, "effect on the gap of In₀.₅Ga₀.₅As": {"bare, it has a deep level in the gap; with the passivant, it has the charge +1 across the gap, as a fixed charge or an ionised donor": ["HSE06", "r²SCAN"], "bare, it has a deep level in the gap; with the passivant, it has a deep level in the gap": ["HISS"], "bare, it is neutral across the gap; with the passivant, it has a deep level in the gap": ["TASK"]}, "lowest_held_charges_as_the_Fermi_level_rises_through_that_gap": {"bare": {"HSE06": ["+2", "0"], "HISS": ["+2", "0"], "TASK": ["0"], "r²SCAN": ["+2", "0"]}, "passivated": {"HSE06": ["+1"], "HISS": ["+3", "+1"], "TASK": ["+1", "0"], "r²SCAN": ["+1"]}}, "charge_transition_levels_eV": {"bare": {"+2/0": {"HSE06": 0.36, "HISS": 0.55, "TASK": -0.04, "r²SCAN": 0.07}, "+1/0, which are never the lowest together in HSE06": {"HISS": 0.39, "TASK": -0.43, "r²SCAN": -0.07}, "0/−2": {"HSE06": 1.63, "HISS": 1.87, "TASK": 1.7}, "−1/−2, which are never the lowest together in HSE06": {"HSE06": 1.62, "HISS": 1.92, "TASK": 1.63}}, "passivated": {"+3/+2, which are never the lowest together in HSE06": {"HSE06": 0.36, "HISS": 0.56, "TASK": 0.19, "r²SCAN": 0.07}, "+3/+1": {"r²SCAN": -0.35}, "+2/+1, which are never the lowest together in HSE06": {"HSE06": -0.56, "HISS": -0.53, "TASK": -0.8, "r²SCAN": -0.77}, "+1/0": {"r²SCAN": 0.66}, "0/−1": {"HSE06": 1.08, "HISS": 1.26, "TASK": 0.95, "r²SCAN": 0.74}}}, "agreement_of_the_functionals": {"spread_of_the_binding_energy_at_mid-gap": "0.08 eV, or 3% of HSE06's binding energy", "all_give_the_reaction_with_the_elements_one_sign": true}, "bare_at_mid-gap_in_HSE06": [{"charge": "+2", "net_spin_moment_mu_B": 0, "atoms": [{"atom": "As263", "bonds_angstrom": {"O116": 1.705, "O106": 1.806, "As95": 2.404, "As96": 2.434}, "bond_angles_degrees": [98.2, 99.5, 105.3, 106.5, 110.3, 134.3], "iao_charge": 1.19}, {"atom": "As96", "bonds_angstrom": {"As263": 2.434, "Ga88": 2.529, "In83": 2.682}, "bond_angles_degrees": [95.5, 101.5, 104.1], "iao_charge": -0.15, "iao_charge_in_the_clean_stack": -0.18}, {"atom": "In99", "bonds_angstrom": {"O105": 2.094, "O111": 2.113, "O137": 2.192, "O184": 2.372, "As89": 2.587}, "iao_charge": 1.05, "iao_charge_in_the_clean_stack": 0.95}, {"atom": "O116", "bonds_angstrom": {"As263": 1.705, "Al246": 1.798}, "bond_angles_degrees": [139.7], "iao_charge": -0.83, "iao_charge_in_the_clean_stack": -0.85}, {"atom": "Al177", "bonds_angstrom": {"O173": 1.757, "O235": 1.762, "O209": 1.806, "O106": 1.839}, "bond_angles_degrees": [87.7, 104.0, 105.8, 107.9, 114.7, 133.1], "iao_charge": 1.34, "iao_charge_in_the_clean_stack": 1.35}, {"atom": "Al130", "bonds_angstrom": {"O139": 1.751, "O229": 1.78, "O167": 1.805, "O182": 1.864}, "bond_angles_degrees": [86.8, 91.4, 100.8, 112.1, 112.3, 145.0], "iao_charge": 1.38, "iao_charge_in_the_clean_stack": 1.35}, {"atom": "O176", "bonds_angstrom": {"Al248": 1.762, "Al252": 1.893, "Al210": 1.933}, "bond_angles_degrees": [93.8, 96.2, 118.6], "iao_charge": -0.89, "iao_charge_in_the_clean_stack": -0.87}, {"atom": "Al207", "bonds_angstrom": {"O184": 1.737, "O162": 1.748, "O141": 1.76, "O136": 1.767}, "bond_angles_degrees": [93.8, 99.2, 105.3, 110.6, 118.1, 130.6], "iao_charge": 1.37, "iao_charge_in_the_clean_stack": 1.33}], "new_bonds_angstrom": {"As95–As263": 2.4, "As96–As263": 2.43, "In99–O137": 2.19, "O106–As263": 1.81, "O116–As263": 1.7, "Al177–O209": 1.81}, "broken_bonds_angstrom": {"As96–In99": 3.62, "O116–Al177": 3.2, "Al130–O176": 2.48, "Al207–O209": 3.06}, "largest_move_of_a_host_atom_angstrom": {"within 5 Å": 1.22, "beyond": 0.78}, "included_correction_for_periodic_images_eV": 0.2}], "passivated_in_HSE06": [{"charge": "+3", "net_spin_moment_mu_B": 0, "atoms": [{"atom": "As263", "bonds_angstrom": {"O116": 1.708, "O106": 1.812, "As95": 2.399, "As96": 2.43}, "bond_angles_degrees": [98.8, 99.5, 104.7, 105.9, 110.5, 134.6], "iao_charge": 1.18}, {"atom": "H264", "bonds_angstrom": {"O184": 0.965}, "iao_charge": 0.42}, {"atom": "As96", "bonds_angstrom": {"As263": 2.43, "Ga88": 2.54, "In83": 2.692}, "bond_angles_degrees": [95.2, 100.8, 104.6], "iao_charge": -0.19, "iao_charge_in_the_clean_stack": -0.18}, {"atom": "In99", "bonds_angstrom": {"O105": 2.087, "O111": 2.132, "O137": 2.14, "As89": 2.513}, "bond_angles_degrees": [85.3, 89.6, 106.5, 111.0, 122.7, 128.7], "iao_charge": 0.98, "iao_charge_in_the_clean_stack": 0.95}, {"atom": "O184", "bonds_angstrom": {"H264": 0.965, "Al202": 1.799, "Al207": 1.811}, "bond_angles_degrees": [106.8, 107.6, 122.5], "iao_charge": -0.77, "iao_charge_in_the_clean_stack": -0.9}, {"atom": "O116", "bonds_angstrom": {"As263": 1.708, "Al246": 1.796}, "bond_angles_degrees": [141.6], "iao_charge": -0.84, "iao_charge_in_the_clean_stack": -0.85}, {"atom": "Al177", "bonds_angstrom": {"O173": 1.76, "O235": 1.764, "O209": 1.815, "O106": 1.833}, "bond_angles_degrees": [87.7, 104.2, 105.6, 108.7, 113.5, 133.3], "iao_charge": 1.34, "iao_charge_in_the_clean_stack": 1.35}, {"atom": "Al207", "bonds_angstrom": {"O141": 1.721, "O136": 1.741, "O162": 1.746, "O184": 1.811}, "bond_angles_degrees": [90.2, 98.2, 103.2, 109.7, 120.8, 135.0], "iao_charge": 1.39, "iao_charge_in_the_clean_stack": 1.33}], "new_bonds_angstrom": {"As95–As263": 2.4, "As96–As263": 2.43, "In99–O137": 2.14, "O106–As263": 1.81, "O116–As263": 1.71, "Al177–O209": 1.81, "Al181–O204": 2.1, "O184–H264": 0.96}, "broken_bonds_angstrom": {"As96–In99": 3.78, "In99–O184": 2.97, "O116–Al177": 3.19, "Al207–O209": 2.94}, "largest_move_of_a_host_atom_angstrom": {"within 5 Å": 1.22, "beyond": 0.3}, "included_correction_for_periodic_images_eV": 0.5}, {"charge": "+2", "net_spin_moment_mu_B": 1, "atoms": [{"atom": "As263", "bonds_angstrom": {"O116": 1.729, "O106": 1.862, "As95": 2.458}, "bond_angles_degrees": [95.2, 96.7, 103.0], "iao_charge": 1.01}, {"atom": "H264", "bonds_angstrom": {"O184": 0.966}, "iao_charge": 0.42}, {"atom": "As96", "bonds_angstrom": {"Ga88": 2.503, "In83": 2.663}, "bond_angles_degrees": [98.3], "iao_charge": -0.22, "iao_charge_in_the_clean_stack": -0.18}, {"atom": "In99", "bonds_angstrom": {"O105": 2.097, "O111": 2.16, "O137": 2.254, "As89": 2.523}, "bond_angles_degrees": [80.7, 84.2, 103.8, 105.2, 125.2, 129.5], "iao_charge": 0.9, "iao_charge_in_the_clean_stack": 0.95}, {"atom": "O184", "bonds_angstrom": {"H264": 0.966, "Al202": 1.792, "Al207": 1.81}, "bond_angles_degrees": [107.2, 109.5, 122.7], "iao_charge": -0.77, "iao_charge_in_the_clean_stack": -0.9}, {"atom": "O116", "bonds_angstrom": {"As263": 1.729, "Al246": 1.772}, "bond_angles_degrees": [142.7], "iao_charge": -0.84, "iao_charge_in_the_clean_stack": -0.85}, {"atom": "Al177", "bonds_angstrom": {"O235": 1.76, "O173": 1.768, "O106": 1.815, "O209": 1.825}, "bond_angles_degrees": [87.3, 105.6, 106.0, 110.2, 112.2, 131.6], "iao_charge": 1.34, "iao_charge_in_the_clean_stack": 1.35}, {"atom": "Al130", "bonds_angstrom": {"O139": 1.752, "O229": 1.781, "O167": 1.809, "O182": 1.865}, "bond_angles_degrees": [87.1, 90.4, 100.8, 111.6, 111.9, 146.3], "iao_charge": 1.38, "iao_charge_in_the_clean_stack": 1.35}], "new_bonds_angstrom": {"As95–As263": 2.46, "In99–O137": 2.25, "O106–As263": 1.86, "O116–As263": 1.73, "Al177–O209": 1.82, "Al181–O204": 2.16, "O184–H264": 0.97}, "broken_bonds_angstrom": {"In99–O184": 2.93, "O116–Al177": 3.15, "Al130–O176": 2.46, "Al207–O209": 2.92}, "largest_move_of_a_host_atom_angstrom": {"within 5 Å": 1.18, "beyond": 0.32}, "hirshfeld_spins": {"As96": 0.43, "As95": 0.17, "As263": 0.11}, "hyperfine_couplings_MHz": [{"atom": "As263", "isotope": "As-75", "isotropic": 1492.0, "principal_values": [1429.0, 1489.0, 1558.0]}, {"atom": "As96", "isotope": "As-75", "isotropic": 157.9, "principal_values": [7.6, 16.1, 449.9]}, {"atom": "As95", "isotope": "As-75", "isotropic": 115.4, "principal_values": [45.2, 48.3, 252.6]}, {"atom": "As90", "isotope": "As-75", "isotropic": 138.5, "principal_values": [130.0, 134.6, 150.9]}], "localised_orbitals": [{"eV": -0.29, "spin": "up", "filling": 1.0, "share_on_the_near_atoms": 0.67, "largest_shares": {"As96": 0.3, "As95": 0.16, "As263": 0.12}}, {"eV": 0.75, "spin": "down", "filling": 0.0, "share_on_the_near_atoms": 0.68, "largest_shares": {"As96": 0.32, "As95": 0.14, "As263": 0.11, "In99": 0.06}}], "included_correction_for_periodic_images_eV": 0.27}, {"charge": "+1", "net_spin_moment_mu_B": 0, "atoms": [{"atom": "As263", "bonds_angstrom": {"O116": 1.853, "As95": 2.414, "As96": 2.557}, "bond_angles_degrees": [89.7, 114.5, 120.0], "iao_charge": 0.51}, {"atom": "H264", "bonds_angstrom": {"O106": 0.97}, "iao_charge": 0.36}, {"atom": "As96", "bonds_angstrom": {"Ga88": 2.508, "As263": 2.557, "In83": 2.662}, "bond_angles_degrees": [77.6, 101.0, 118.6], "iao_charge": -0.25, "iao_charge_in_the_clean_stack": -0.18}, {"atom": "In99", "bonds_angstrom": {"O105": 2.079, "O111": 2.101, "O137": 2.159, "As89": 2.483}, "bond_angles_degrees": [85.2, 86.7, 112.6, 114.7, 120.5, 124.1], "iao_charge": 0.99, "iao_charge_in_the_clean_stack": 0.95}, {"atom": "O184", "bonds_angstrom": {"Al202": 1.729, "Al143": 1.801, "Al207": 1.835}, "bond_angles_degrees": [88.1, 129.6, 130.9], "iao_charge": -0.92, "iao_charge_in_the_clean_stack": -0.9}, {"atom": "O112", "bonds_angstrom": {"Al180": 1.698, "Ga100": 1.76}, "bond_angles_degrees": [165.8], "iao_charge": -0.88, "iao_charge_in_the_clean_stack": -0.86}, {"atom": "Al143", "bonds_angstrom": {"O162": 1.718, "O105": 1.725, "O238": 1.768, "O184": 1.801}, "bond_angles_degrees": [86.9, 94.3, 105.9, 115.6, 123.0, 124.6], "iao_charge": 1.35, "iao_charge_in_the_clean_stack": 1.33}], "new_bonds_angstrom": {"As95–As263": 2.41, "As96–As263": 2.56, "In99–O137": 2.16, "O106–H264": 0.97, "O116–As263": 1.85, "Al143–O184": 1.8, "Al177–O209": 2.01}, "broken_bonds_angstrom": {"As96–In99": 3.93, "In99–O184": 3.22, "O112–Al143": 3.16}, "largest_move_of_a_host_atom_angstrom": {"within 5 Å": 0.87, "beyond": 1.21}, "included_correction_for_periodic_images_eV": 0.05, "near_atoms_angstrom": {"As263": [0.61, 0.9, -0.55], "H264": [-0.53, -1.1, 0.45], "O116": [-0.02, 1.2, 1.17], "O106": [-1.37, -1.07, 0.94], "As96": [1.35, -1.5, -1.0], "Al177": [-1.36, 0.25, 2.22], "As95": [-1.49, 1.71, -1.44], "Al246": [1.23, 1.67, 2.41], "O162": [2.35, 0.26, 2.23], "O209": [0.21, 0.43, 3.46], "In103": [-2.55, -2.64, 0.11], "O235": [-2.78, 1.34, 2.11], "Ga88": [0.04, -2.87, -2.64], "In83": [2.91, -0.1, -2.64], "O173": [-1.88, -0.9, 3.57], "Ga86": [0.03, 3.04, -2.89], "Al207": [1.86, -0.67, 3.73], "Al143": [3.73, -0.75, 2.04], "O184": [2.81, -2.02, 2.92], "In97": [3.28, 3.15, 0.29], "O105": [4.39, -1.23, 0.52], "As80": [1.4, 1.43, -4.19], "As94": [1.39, 4.3, -1.2], "O115": [-2.97, -3.24, 2.08], "Al180": [-4.61, 1.65, 2.51], "O112": [-5.37, 0.65, 1.37], "In99": [4.5, -3.31, 0.51], "Ga100": [5.85, -0.08, -0.1], "Al202": [3.3, -3.55, 3.55], "O238": [5.08, -0.75, 3.18], "O111": [3.65, -4.43, 2.07], "O137": [-5.65, -3.1, 1.83], "As89": [4.93, -4.67, -1.52]}}, {"charge": "0", "net_spin_moment_mu_B": 1, "atoms": [{"atom": "As263", "bonds_angstrom": {"O116": 1.836, "As95": 2.383}, "bond_angles_degrees": [93.5], "iao_charge": 0.42}, {"atom": "H264", "bonds_angstrom": {"O106": 0.975}, "iao_charge": 0.36}, {"atom": "In99", "bonds_angstrom": {"O105": 2.165, "O111": 2.176, "As89": 2.543, "As96": 2.669}, "bond_angles_degrees": [86.2, 101.2, 108.6, 112.0, 116.5, 130.8], "iao_charge": 0.78, "iao_charge_in_the_clean_stack": 0.95}, {"atom": "O184", "bonds_angstrom": {"Al202": 1.728, "Al143": 1.807, "Al207": 1.823}, "bond_angles_degrees": [88.7, 127.5, 131.1], "iao_charge": -0.92, "iao_charge_in_the_clean_stack": -0.9}, {"atom": "O112", "bonds_angstrom": {"Al180": 1.696, "Ga100": 1.768}, "bond_angles_degrees": [167.2], "iao_charge": -0.88, "iao_charge_in_the_clean_stack": -0.86}, {"atom": "Al143", "bonds_angstrom": {"O105": 1.717, "O162": 1.735, "O238": 1.764, "O184": 1.807}, "bond_angles_degrees": [85.7, 94.7, 107.8, 113.8, 123.0, 123.9], "iao_charge": 1.34, "iao_charge_in_the_clean_stack": 1.33}], "new_bonds_angstrom": {"As95–As263": 2.38, "O106–H264": 0.98, "O116–As263": 1.84, "Al143–O184": 1.81, "Al177–O209": 2.04}, "broken_bonds_angstrom": {"In99–O184": 3.1, "O112–Al143": 3.1}, "largest_move_of_a_host_atom_angstrom": {"within 5 Å": 0.86, "beyond": 0.78}, "hirshfeld_spins": {"As263": 0.48, "As96": 0.08}, "hyperfine_couplings_MHz": [{"atom": "As96", "isotope": "As-75", "isotropic": 521.7, "principal_values": [497.0, 510.8, 557.4]}, {"atom": "In99", "isotope": "In-115", "isotropic": 522.3, "principal_values": [507.8, 509.1, 550.1]}, {"atom": "As263", "isotope": "As-75", "isotropic": 135.1, "principal_values": [-79.1, -62.7, 547.2]}, {"atom": "As94", "isotope": "As-75", "isotropic": 69.4, "principal_values": [58.8, 61.4, 88.0]}], "localised_orbitals": [{"eV": 0.33, "spin": "up", "filling": 1.0, "share_on_the_near_atoms": 0.67, "largest_shares": {"As263": 0.31, "As96": 0.14, "As95": 0.05, "In99": 0.05}}, {"eV": 1.47, "spin": "down", "filling": 0.0, "share_on_the_near_atoms": 0.57, "largest_shares": {"As263": 0.31, "As96": 0.06, "In99": 0.06}}], "included_correction_for_periodic_images_eV": -0.01}, {"charge": "−1", "net_spin_moment_mu_B": 0, "atoms": [{"atom": "As263", "bonds_angstrom": {"H264": 1.585, "O116": 1.872, "As95": 2.42}, "bond_angles_degrees": [88.3, 93.1, 95.1], "iao_charge": 0.64}, {"atom": "H264", "bonds_angstrom": {"As263": 1.585}, "iao_charge": -0.11}, {"atom": "In99", "bonds_angstrom": {"O105": 2.137, "O111": 2.177, "As89": 2.533, "As96": 2.626}, "bond_angles_degrees": [87.9, 102.4, 107.5, 114.5, 114.8, 129.2], "iao_charge": 0.78, "iao_charge_in_the_clean_stack": 0.95}, {"atom": "O184", "bonds_angstrom": {"Al202": 1.714, "Al143": 1.825, "Al207": 1.828}, "bond_angles_degrees": [89.0, 129.4, 132.9], "iao_charge": -0.92, "iao_charge_in_the_clean_stack": -0.9}, {"atom": "O112", "bonds_angstrom": {"Al180": 1.716, "Ga100": 1.799}, "bond_angles_degrees": [151.2], "iao_charge": -0.88, "iao_charge_in_the_clean_stack": -0.86}, {"atom": "Al143", "bonds_angstrom": {"O105": 1.723, "O162": 1.75, "O238": 1.786, "O184": 1.825}, "bond_angles_degrees": [83.9, 91.3, 109.4, 111.5, 121.2, 127.3], "iao_charge": 1.34, "iao_charge_in_the_clean_stack": 1.33}], "new_bonds_angstrom": {"As95–As263": 2.42, "O116–As263": 1.87, "Al143–O184": 1.82, "As263–H264": 1.59}, "broken_bonds_angstrom": {"In99–O184": 3.19, "O112–Al143": 2.75}, "largest_move_of_a_host_atom_angstrom": {"within 5 Å": 0.78, "beyond": 0.63}, "localised_orbitals": [{"eV": 0.34, "spin": "both", "filling": 1.0, "share_on_the_near_atoms": 0.63, "largest_shares": {"As96": 0.31, "As263": 0.12, "As95": 0.07, "In99": 0.05}}], "included_correction_for_periodic_images_eV": 0.06}], "hydrogen's_vibrations_in_r²SCAN": {"charge": "+1", "stretches_with_only_that_bond's_atoms_moving_per_cm": [{"bond": "O106–H264", "length_angstrom": 0.974, "with_H": {"harmonic": 3502, "anharmonic_fundamental": 3225}, "with_D": {"harmonic": 2550, "anharmonic_fundamental": 2403}}], "harmonic_modes_of_its_H_with_all_other_atoms_held_per_cm": [358, 1067, 3401], "their_zero_point_energy_eV": {"H": 0.299, "D": 0.212}}, "higher_forms_with_the_passivant": {"charge +3": {"HSE06": [{"eV_higher": 0.09, "net_spin_moment_mu_B": 0, "new_bonds_angstrom": {"As95–As263": 2.39, "As96–As263": 2.43, "In99–O137": 2.15, "O106–As263": 1.8, "O109–Al143": 1.89, "O116–As263": 1.71, "O162–H264": 0.97, "Al177–O209": 1.8, "Al181–O204": 2.08}, "broken_bonds_angstrom": {"As96–In99": 3.62, "O109–Al188": 2.76, "O116–Al177": 3.16, "Al130–O176": 2.65, "Al207–O209": 3.21}}], "r²SCAN": [{"eV_higher": 0.08, "net_spin_moment_mu_B": 0, "new_bonds_angstrom": {"As95–As263": 2.4, "As96–As263": 2.44, "In99–O137": 2.17, "O106–As263": 1.82, "O109–Al143": 1.91, "O116–As263": 1.72, "O162–H264": 0.97, "Al177–O209": 1.8, "Al181–O204": 2.16}, "broken_bonds_angstrom": {"As96–In99": 3.58, "O109–Al188": 2.67, "O116–Al177": 3.19, "Al130–O176": 2.65, "Al207–O209": 3.2}}, {"eV_higher": 0.3, "net_spin_moment_mu_B": 0, "new_bonds_angstrom": {"As95–As263": 2.39, "As96–As263": 2.41, "In99–O137": 2.2, "O106–As263": 1.78, "O116–As263": 1.93, "O116–H264": 0.99, "Al177–O209": 1.81}, "broken_bonds_angstrom": {"As96–In99": 3.64, "O116–Al177": 3.14, "Al138–O167": 2.37, "Al207–O209": 3.03}}, {"eV_higher": 0.54, "net_spin_moment_mu_B": 0, "new_bonds_angstrom": {"As95–As263": 2.41, "As96–As263": 2.44, "In99–O137": 2.2, "O106–As263": 1.85, "O116–As263": 1.72, "Al177–O209": 1.92, "O209–H264": 0.97}, "broken_bonds_angstrom": {"As96–In99": 3.61, "In101–O235": 2.73, "O116–Al177": 3.41, "Al130–O176": 2.5, "Al207–O209": 3.07}}, {"eV_higher": 0.82, "net_spin_moment_mu_B": 0, "new_bonds_angstrom": {"As95–As263": 2.39, "As96–As263": 2.41, "In99–O137": 2.2, "O106–As263": 2.11, "O106–H264": 0.98, "O116–As263": 1.7, "Al177–O209": 1.79}, "broken_bonds_angstrom": {"As96–In99": 3.63, "In103–O106": 2.61, "O116–Al177": 3.36, "Al207–O209": 3.07}}]}, "charge +2": {"HSE06": [{"eV_higher": 0.05, "net_spin_moment_mu_B": 1, "new_bonds_angstrom": {"As95–As263": 2.46, "As96–As263": 2.75, "In99–O137": 2.24, "O106–As263": 1.85, "O109–Al143": 1.9, "O116–As263": 1.74, "O162–H264": 0.97, "Al177–O209": 1.81}, "broken_bonds_angstrom": {"O109–Al188": 2.66, "O116–Al177": 3.14, "Al130–O176": 2.68, "Al207–O209": 3.19}}]}, "charge +1": {"HSE06": [{"eV_higher": 0.08, "net_spin_moment_mu_B": 0, "new_bonds_angstrom": {"As95–As263": 2.53, "As96–As263": 2.47, "In101–O167": 2.23, "O106–As263": 1.74, "O116–H264": 0.98, "Al143–O184": 2.01, "O149–Al177": 1.78, "O209–Al233": 2.13}, "broken_bonds_angstrom": {"As95–In101": 3.38, "In99–O184": 2.95, "O106–Al177": 3.29, "Al130–O167": 2.73, "O149–Al241": 3.0, "O167–Al210": 2.33, "O176–Al252": 2.97}}], "r²SCAN": [{"eV_higher": 0.05, "net_spin_moment_mu_B": 0, "new_bonds_angstrom": {"As95–As263": 2.42, "As96–As263": 2.58, "In99–O137": 2.17, "O106–H264": 0.97, "O116–As263": 1.86, "Al143–O184": 1.81, "Al177–O209": 2.02}, "broken_bonds_angstrom": {"As96–In99": 3.89, "In99–O184": 3.22, "O112–Al143": 3.15}}, {"eV_higher": 0.09, "net_spin_moment_mu_B": 0, "new_bonds_angstrom": {"As95–As263": 2.43, "As96–As263": 2.56, "In99–O137": 2.17, "O106–H264": 0.97, "O116–As263": 1.91, "Al143–O184": 1.83}, "broken_bonds_angstrom": {"As96–In99": 3.95, "In99–O184": 3.19, "O112–Al143": 2.78}}, {"eV_higher": 0.14, "net_spin_moment_mu_B": 0, "new_bonds_angstrom": {"As95–As263": 2.4, "As96–H264": 1.51, "In99–O137": 2.29, "O106–As263": 1.86, "O116–As263": 1.84, "Al143–O184": 1.84}, "broken_bonds_angstrom": {"In99–O184": 3.17, "O112–Al143": 2.67}}, {"eV_higher": 0.22, "net_spin_moment_mu_B": 0, "new_bonds_angstrom": {"As94–H264": 1.52, "As95–As263": 2.45, "In97–O112": 2.22, "O106–As263": 1.87, "O116–As263": 1.9, "Al143–O184": 1.8}, "broken_bonds_angstrom": {"As94–In97": 4.05, "In99–O184": 3.09, "O112–Al143": 2.76}}, {"eV_higher": 0.3, "net_spin_moment_mu_B": 0, "new_bonds_angstrom": {"As95–As263": 2.42, "In101–O167": 2.29, "O106–As263": 1.91, "O106–H264": 0.97, "O116–As263": 1.95, "Al143–O184": 1.99, "O149–Al177": 1.78, "O209–Al233": 2.07}, "broken_bonds_angstrom": {"In99–O184": 2.96, "O106–Al177": 2.97, "Al130–O167": 2.77, "O149–Al241": 3.03, "O167–Al210": 2.33, "O176–Al252": 2.98}}, {"eV_higher": 0.61, "net_spin_moment_mu_B": 0, "new_bonds_angstrom": {"As95–As263": 2.4, "As96–As263": 2.49, "In99–O137": 2.17, "O106–As263": 2.15, "O116–As263": 1.86, "Al143–O184": 1.83, "As263–H264": 1.55}, "broken_bonds_angstrom": {"As96–In99": 3.89, "In99–O184": 3.19, "O112–Al143": 2.71}}, {"eV_higher": 0.94, "net_spin_moment_mu_B": 0, "new_bonds_angstrom": {"As95–As263": 2.43, "O106–As263": 1.91, "O116–As263": 1.75, "Al177–O209": 1.84, "O184–H264": 0.97}, "broken_bonds_angstrom": {"In99–O184": 2.98, "O116–Al177": 3.1, "Al207–O209": 2.84}}]}, "charge 0": {"r²SCAN": [{"eV_higher": 0.06, "net_spin_moment_mu_B": 1, "new_bonds_angstrom": {"As95–As263": 2.46, "As96–As263": 2.46, "In99–O137": 2.19, "O106–H264": 0.97, "Al143–O184": 1.96}, "broken_bonds_angstrom": {"As96–In99": 3.78, "In99–O184": 3.09}}, {"eV_higher": 0.12, "net_spin_moment_mu_B": 1, "new_bonds_angstrom": {"As95–As263": 2.51, "As96–As263": 2.47, "In101–O167": 2.4, "O106–As263": 1.76, "O116–H264": 0.98, "Al143–O184": 2.01, "O149–Al177": 1.78, "O209–Al233": 2.11}, "broken_bonds_angstrom": {"As95–In101": 3.34, "In99–O184": 2.96, "In101–O108": 2.92, "O106–Al177": 3.29, "Al130–O167": 2.63, "O149–Al241": 3.09, "O167–Al210": 2.4, "O176–Al252": 2.93}}, {"eV_higher": 0.23, "net_spin_moment_mu_B": 1, "new_bonds_angstrom": {"As95–As263": 2.47, "As96–As263": 2.43, "In99–O137": 2.21, "O116–H264": 0.98, "Al143–O184": 2.04}, "broken_bonds_angstrom": {"As96–In99": 3.72, "In99–O184": 3.04}}, {"eV_higher": 0.36, "net_spin_moment_mu_B": 1, "new_bonds_angstrom": {"As95–As263": 2.43, "O116–As263": 1.87, "Al143–O184": 2.01, "As263–H264": 1.58}, "broken_bonds_angstrom": {"In99–O184": 2.9}}, {"eV_higher": 0.39, "net_spin_moment_mu_B": 1, "new_bonds_angstrom": {"As95–As263": 2.38, "As96–H264": 1.52, "In99–O137": 2.32, "O116–As263": 1.87, "Al143–O184": 1.84}, "broken_bonds_angstrom": {"In99–O184": 3.18, "O112–Al143": 2.68}}, {"eV_higher": 0.46, "net_spin_moment_mu_B": 1, "new_bonds_angstrom": {"As95–As263": 2.37, "O116–As263": 1.9, "Al143–O184": 2.09, "O162–H264": 0.98}, "broken_bonds_angstrom": {"In99–O184": 3.06, "O162–Al207": 2.37}}, {"eV_higher": 0.54, "net_spin_moment_mu_B": 1, "new_bonds_angstrom": {"As95–As263": 2.41, "O108–H264": 0.97, "O116–As263": 1.91, "Al143–O184": 1.98}, "broken_bonds_angstrom": {"In99–O184": 2.96, "In101–O108": 2.64}}, {"eV_higher": 0.59, "net_spin_moment_mu_B": 1, "new_bonds_angstrom": {"As95–H264": 1.5, "As96–As263": 2.4, "In99–O137": 2.27, "O106–As263": 1.89, "Al143–O184": 2.01}, "broken_bonds_angstrom": {"As96–In99": 3.35, "In99–O184": 3.02}}, {"eV_higher": 0.9, "net_spin_moment_mu_B": 1, "new_bonds_angstrom": {"As95–As263": 2.44, "In97–O112": 2.44, "In101–O116": 2.3, "O106–As263": 2.01, "O116–As263": 1.88, "Al143–O184": 2.06, "Al246–H264": 1.71, "As263–H264": 1.89}, "broken_bonds_angstrom": {"In99–O184": 2.79, "In101–O235": 3.4, "O116–Al246": 3.06}}]}, "charge −1": {"HSE06": [{"eV_higher": 0.04, "net_spin_moment_mu_B": 0, "new_bonds_angstrom": {"As95–As263": 2.39, "O106–H264": 1.0, "O116–As263": 1.93, "Al143–O184": 1.83}, "broken_bonds_angstrom": {"In99–O184": 3.17, "O112–Al143": 2.7}}], "r²SCAN": [{"eV_higher": 0.12, "net_spin_moment_mu_B": 0, "new_bonds_angstrom": {"As95–As263": 2.39, "O106–H264": 1.01, "O116–As263": 1.94, "Al143–O184": 1.97}, "broken_bonds_angstrom": {"In99–O184": 3.04}}, {"eV_higher": 0.21, "net_spin_moment_mu_B": 0, "new_bonds_angstrom": {"As95–As263": 2.39, "O116–As263": 1.86, "Al143–O184": 1.83, "As263–H264": 1.5}, "broken_bonds_angstrom": {"In99–O184": 3.18, "O112–Al143": 2.72}}]}}, "binding_energy_in_a_second_code_eV": {"about": "r²SCAN single points on the same structures, against a free H atom, with both cells in charge 0 and no correction for their images.", "VASP 6.6.1": 2.05, "our DFT code": 2.03}, "run_times": ["r²SCAN relaxation in our DFT code, 114 runs (262 to 263 atoms): 139 to 2,607 s each on 16 vCPUs (AMD EPYC, AMD EPYC 9755, Intel Xeon, Intel Xeon 6975P-C).", "search of the defect's forms with the learned potential PET-MAD, 6 runs (262 to 263 atoms): 216 to 653 s each on 16 vCPUs (AMD EPYC, Intel Xeon).", "r²SCAN single point with a search for lower states in our DFT code, 11 runs (262 to 263 atoms): 114 to 402 s each on 32 vCPUs (AMD EPYC, AMD EPYC 9755, Intel Xeon).", "r²SCAN rough single points on the proposed forms in our DFT code, 16 runs (262 to 263 atoms): 48 to 371 s each on 16 vCPUs (AMD EPYC, AMD EPYC 9755, Intel Xeon).", "relaxations with a learned potential, and not DFT, 22 runs (262 to 263 atoms): 6 to 23 s each on one shared H100.", "r²SCAN single point with a search for lower states in our DFT code, 4 runs (262 atoms): 17 to 45 s each on one H200.", "r²SCAN single point with a search for lower states in our DFT code, 2 runs (262 to 263 atoms): 16 to 19 s each on one H100.", "HSE06 relaxation in our DFT code, 8 runs (262 to 263 atoms): 264 to 912 s each on 32 vCPUs (AMD EPYC, AMD EPYC 9755, Intel Xeon).", "HSE06 single point with a search for lower states in our DFT code, 4 runs (262 atoms): 55 to 65 s each on one H200.", "HSE06 relaxation in our DFT code, 13 runs (262 to 263 atoms): 23 to 53 s each on one H100.", "HSE06 relaxation in our DFT code, 3 runs (262 atoms): 29 to 54 s each on one H200.", "HSE06 single point with a search for lower states in our DFT code, 9 runs (262 to 263 atoms): 54 to 68 s each on one H100.", "r²SCAN relaxation in our DFT code, 3 runs (262 to 263 atoms): 14 to 28 s each on one H100.", "HISS single point with a search for lower states in our DFT code, 9 runs (262 to 263 atoms): 69 to 83 s each on one H100.", "HISS single point with a search for lower states in our DFT code, 2 runs (262 atoms): 75 to 80 s each on one H200.", "TASK single point with a search for lower states in our DFT code, 3 runs (262 atoms): 19 to 21 s each on one H200.", "TASK single point with a search for lower states in our DFT code (262 atoms): 143 s on 32 vCPUs (AMD EPYC).", "TASK single point with a search for lower states in our DFT code, 7 runs (262 to 263 atoms): 15 to 21 s each on one H100.", "r²SCAN displacements of hydrogen in our DFT code (263 atoms): 1,236 s on 16 vCPUs (AMD EPYC 9755).", "HSE06 single point with a search for lower states in our DFT code, 3 runs (263 atoms): 969 to 1,308 s each on 60 vCPUs (AMD EPYC, Intel Xeon)."]}